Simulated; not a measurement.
{"formula": "KLa5C2Cl10", "space_group": "P2_1/c", "property": "relaxed structure and formation energy", "method": {"name": "r²SCAN+rVV10", "program": "dft"}, "notes": ["A learned potential took the relaxation's first steps, and DFT finished it. No distortion of lower symmetry was looked for, except any that an order of spins or orbitals brings, so the crystal may be unstable against one.", "The hull is built from a list of measured and predicted phases of these elements, in the same method. Most of those were relaxed by a learned potential and then loosely by DFT, which in a few left the potential's cell as it was.", "A label such as La1 counts that element's sites, in the structure's order.", "Our list of phases has no other structure of this formula, so none was compared.", "The gap of a halide in r²SCAN+rVV10 is typically 25 to 35% too narrow, by our tests."], "values": {"formation_energy_eV_per_atom": -2.356, "energy_above_hull_meV_per_atom": 0, "cohesive_energy_eV_per_atom": 5.17, "band_gap_eV": 2.22, "gap_is_direct": true, "least_direct_gap_eV": 2.22, "density_g_per_cm3": 3.89, "volume_Å3_per_atom": 26.36, "magnetic_order": "none", "dimensions_of_bonding": 3, "is_polar": false, "nearest_neighbours_Å": {"C–C": 1.47, "La–C": 2.34, "La–Cl": 2.84, "K–Cl": 3.06}, "neighbours": {"K": "9 Cl at 3.06 to 3.51 Å", "La1, La4 and La5": "2 C at 2.46 to 2.52 Å (34 to 35° apart) and 6 Cl at 2.84 to 3.08 Å", "La2": "1 C at 2.34 Å and 6 Cl at 2.88 to 3.14 Å", "La3": "1 C at 2.36 Å and 7 Cl at 2.84 to 3.49 Å [distorted LaCCl₇ cube]", "C1 and C2": "1 C at 1.47 Å and 4 La at 2.34 to 2.52 Å", "Cl1, Cl3 and Cl10": "3 La at 2.84 to 3.13 Å and 1 K at 3.17 to 3.28 Å", "Cl2, Cl4 and Cl8": "3 La at 2.93 to 3.14 Å and 1 K at 3.34 to 3.51 Å", "Cl5": "3 La (1 at 3.00, 1 at 3.07 and 1 at 3.08 Å) and 1 K at 3.24 Å", "Cl6": "3 La (2 at 2.88 and 1 at 3.49 Å) and 1 K at 3.22 Å", "Cl7": "3 La (1 at 2.84, 1 at 2.88 and 1 at 3.11 Å) and 1 K at 3.06 Å", "Cl9": "4 La at 2.99 to 3.22 Å"}, "shortest_distances_of_other_pairs_Å": {"La–La": 3.85}, "lowest_mixture_of_other_formulas": [{"formula": "La5C2Cl9", "space_group": "P-1", "share_of_atoms": 0.667, "formation_energy_eV_per_atom": -2.356, "structure_is_from": "the Materials Project"}, {"formula": "K2LaCl5", "space_group": "Pnma", "share_of_atoms": 0.222, "formation_energy_eV_per_atom": -2.618, "structure_is_from": "the Materials Project"}, {"formula": "La4C2Cl5", "space_group": "Immm", "share_of_atoms": 0.076, "formation_energy_eV_per_atom": -2.031, "structure_is_from": "the Materials Project"}, {"formula": "La2C2Cl", "space_group": "C2/c", "share_of_atoms": 0.035, "formation_energy_eV_per_atom": -1.186, "structure_is_from": "the Materials Project"}], "energy_above_that_mixture_meV_per_atom": -7}, "measured": ["Measured at an unlisted temperature: a = 8.563 Å, b = 15.074 Å, c = 17.115 Å and β = 119.74° (Uhrlandt and Meyer, Zeitschrift für anorganische und allgemeine Chemie 620, 1872, 1994; COD 1535867). The relaxed volume is 1.1% smaller. In the measured cell, the relaxed fractional coordinates put every atom within 0.11 Å of its measured place.", "Measured: volume 26.64 Å³/atom (diffraction)."], "structure": {"cell": {"a": 8.531, "b": 15.013, "c": 17.041, "beta": 119.6}, "sites": [["K", "4e", 0.016, 0.0511, 0.2638], ["La", "4e", 0.0351, 0.2329, 0.9579], ["La", "4e", 0.3247, 0.0577, 0.5769], ["La", "4e", 0.3357, 0.0316, 0.0846], ["La", "4e", 0.3816, 0.2432, 0.2314], ["La", "4e", 0.4138, 0.7399, 0.4409], ["C", "4e", 0.3357, 0.1887, 0.0816], ["C", "4e", 0.3318, 0.2132, 0.5819], ["Cl", "4e", 0.0097, 0.547, 0.5902], ["Cl", "4e", 0.0115, 0.7251, 0.3766], ["Cl", "4e", 0.0435, 0.5818, 0.0685], ["Cl", "4e", 0.238, 0.738, 0.2434], ["Cl", "4e", 0.259, 0.2218, 0.3724], ["Cl", "4e", 0.2929, 0.0726, 0.737], ["Cl", "4e", 0.3355, 0.5521, 0.4174], ["Cl", "4e", 0.3309, 0.5696, 0.9325], ["Cl", "4e", 0.3441, 0.6827, 0.5891], ["Cl", "4e", 0.3914, 0.0537, 0.2682]], "relaxed_in": "r²SCAN+rVV10", "before_relaxation": {"source": "a measured one from the Crystallography Open Database", "space_group": "P2_1/c", "cell": {"a": 8.563, "b": 15.074, "c": 17.115, "beta": 119.74}, "sites": [["K", "4e", 0.0148, 0.0467, 0.262], ["La", "4e", 0.0355, 0.2358, 0.9577], ["La", "4e", 0.3262, 0.0561, 0.5783], ["La", "4e", 0.3363, 0.0335, 0.0852], ["La", "4e", 0.3798, 0.2444, 0.2316], ["La", "4e", 0.4144, 0.7407, 0.44], ["C", "4e", 0.33, 0.1891, 0.082], ["C", "4e", 0.332, 0.2117, 0.5835], ["Cl", "4e", 0.0103, 0.5496, 0.5881], ["Cl", "4e", 0.0125, 0.7301, 0.3772], ["Cl", "4e", 0.0386, 0.5791, 0.0701], ["Cl", "4e", 0.239, 0.7391, 0.2429], ["Cl", "4e", 0.2574, 0.2275, 0.3716], ["Cl", "4e", 0.3064, 0.0705, 0.7414], ["Cl", "4e", 0.3346, 0.553, 0.4189], ["Cl", "4e", 0.3357, 0.5702, 0.9344], ["Cl", "4e", 0.3423, 0.6864, 0.5878], ["Cl", "4e", 0.3865, 0.0565, 0.2683]]}}, "notes_on_the_results": {"notes": ["Through their 2 C and 6 Cl, La1, La4 and La5 each share faces with 2 La, edges with 5 La, and corners with 3 La. Through its 1 C and 6 Cl, La2 shares edges with 6 La, and corners with 3 La. Through its 1 C and 7 Cl, La3 shares edges with 9 La. That count leaves out K.", "The formation energy is relative to bcc K, double hcp La, graphite and Cl₂ molecules.", "The relaxed crystal is itself among the listed phases, one from the Materials Project, and the Materials Project or the COD lists a sample in its space group.", "No moments survive from a start with parallel spins.", "The band gap is direct, at Γ. The conduction bands are as low at the zone-boundary point k = (0.5, 0, 0), to within 0.01 eV. Here k is in the reciprocal axes of the conventional cell."], "on_the_method": {"known_error": "On compounds with a large volume per atom in our tests, it missed measured formation enthalpies by 0.06 eV per atom and volumes by 1.7% on average. Its competing phases and elements may have used any of our builds. Put on one zero, their energies agreed within 0.13 meV per atom in nine of ten, but about one magnetic run in fifty ended in another state."}}, "run_times": {"relaxation_and_ground_state": ["The learned potential PET-MAD, first guess at the structure, which DFT may not use (72 atoms): 13 s on 4 vCPUs (AMD EPYC).", "r²SCAN+rVV10 single point, 2 runs (72 atoms): 48 s (6 k-points, spin-polarised) and 62 s (24 k-points) on 16 vCPUs (Intel Xeon).", "r²SCAN+rVV10 relaxation (72 atoms, 6 k-points, 6 steps): 69 s on 16 vCPUs (Intel Xeon).", "r²SCAN+rVV10 single point with band energies, 2 runs (72 atoms, 6 k-points): 77 s (bands at 41 k-points) and 3.8 min (bands at 72 k-points) on 16 vCPUs.", "Together these used 2.2 vCPU-hours."]}}